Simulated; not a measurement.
{"stack_from_the_bottom_up": "NiSi(010) | about 3 N atoms per nm² | NiSi(010)", "subject": "The electrical resistance and the adhesion of a join that holds foreign atoms, such as an etch, a precursor or the air leaves, as at the floor of a via in a chip's wiring.", "series": ["Conductors on both sides of about 3 N atoms per nm² (what changes is the conductor)", "N between two crystals of NiSi(010) (what changes is its amount)", "About 3 foreign atoms per nm² between two crystals of NiSi(010) (what changes is their element)"], "method": {"structure": "Plane-wave PAW r²SCAN in our DFT code, at 0 K, with a smooth cutoff centred on 510 eV and no spin–orbit coupling. The slab has 114 atoms and 57 Å², with vacuum beyond it and a dipole correction. Its crystals share one plane lattice, at which each bulk was relaxed along the normal. Each lead's outer planes keep that bulk's spacing, and the upper ones move as one block. The rest was relaxed with 14 k-points in the plane and 0.2 eV of Gaussian smearing, without spin.", "search": "The learned potentials PET-MAD-XS and PET-MAD proposed forms, in 810 relaxations and short anneals. Those varied each crystal's translation and twin, the foreign atoms' places, those of a compound's unlike atoms, and the number of each lead's atoms at its face (by whole formula units), which come from or go to its bulk. 2 of 4 independent searches ended within 0.01 J/m² of PET-MAD's lowest. r²SCAN relaxed 12 forms, and the lowest that kept both leads' crystals whole is given. The faces, their orientation and the repeat were chosen, and the foreign atoms were kept at the join and from forming a gas's molecules, so their loss wasn't tried.", "resistance": "Landauer transmission at zero bias between two semi-infinite perfect crystals, from plane-wave PAW DFT in our DFT code, in r²SCAN, PBEsol and LAK (the meta-GGA of Lebeda, Aschebrock and Kümmel), all on one structure. The junction's potential comes from a slab of 210 atoms, with about 15 Å or more of each crystal, k-points that span 38 Å or more, a Gaussian smearing of 0.1 eV and no search for lower electronic states. Each crystal's potential comes from a bulk run of its own. The plane waves fade out smoothly around 510 eV in r²SCAN, 480 eV in PBEsol and 570 eV in LAK. The conductance per area, G, is averaged over the electrons' energies at 300 K, with the atoms at rest, and is summed over 74 inequivalent k-points in r²SCAN, on a fixed mesh of 12×12. With G₁ and G₂ the perfect crystals' ballistic conductances, the specific resistance is 1/G − (1/G₁ + 1/G₂)/2, a formula that takes the arriving electrons' directions to be randomised. 1 fΩ m² is 10⁻¹⁵ Ω m².", "adhesion": "The work of separation is the least that was found for a cut at the join, with the foreign atoms free to take any place on either face, so a fast crack may need more. The leads' atoms only relax after each such move, though that can rebuild a face. None comes from or goes to the bulk on parting, so the faces keep any vacancies of the join. The potentials relaxed 688 partings, and r²SCAN their best 6. Those came from two independent searches, whose works agreed within 0.01 J/m². They tried other places for the foreign atoms only in cuts that ran among them or within about a plane of the nearest, though then from any depth, and only relaxed the other cuts. Each half keeps the stack's plane lattice, and was shaken and relaxed by r²SCAN, with no other search for reconstructions. The energies are single points with 30 k-points and 0.15 eV of smearing, extrapolated to none, each with a search for lower electronic states, which tries other magnetic orders in r²SCAN only. PBEsol and RPBE use r²SCAN's structures, scaled evenly to their own mean volume of the two leads."}, "checks_and_errors": {"resistance": "This method missed its lab check. On sharp joins of 27 pairs of elemental metals, the main method differed from the resistances measured in cold, mostly sputtered multilayers by a factor of 1.8 on average, with 16 too high, and several off by over threefold. A magnet counted by a quarter of the sum of its two spins' resistances. Without the 4 pairs that mix most in those samples the mean factor was 1.6. Where two pairs' measurements differ by over 75%, it ordered them rightly 83% of the time. Through a layer of h-BN it was many orders of magnitude under the one measurement, whose transferred sheet may not have been in clean contact. We found no usable measurement for a conducting liner, a residue or a compound's join. As a second code, SIESTA with TBtrans repeated 88 of our smaller junctions in PBEsol, on the same structures and by the same formula. Of those, 53 had a liner or residue, and 81 were drawn at random. It gave no result on 2 more. It hadn't finished 2 more. Our DFT code's whole resistance differed from SIESTA's by a median 1.9%, and by at most 17%.", "adhesion": "Works of adhesion missed our lab check, on 12 similar pairs, nearly all with Cu. Clean cells at 0 K differed from the measurements, most of which were made hot, by 99% of their size on average (10 too high).", "our_tests_of_these_stacks": "In 12 stacks, longer leads with refined k-points moved the resistance by under 4%, but by 9% through graphene. In eight, denser k-points moved the work by under 1%. The structure is far less sure. Nearly tied forms have differed twofold in resistance. In ten such joins a repeat of 1.6 to 2 times the area, with nearly the same amount, changed the resistance by a median 11% and by up to 33%. It changed the work by a median 11% and by up to 43%, except that the weakest join's doubled. Those changes include any misses of the searches. In 12 drawn at random, a search of twice the effort from another seed ended over 0.01 J/m² lower twice and higher twice, by up to 0.09 J/m² (about 4% of a typical work). ", "limits": "A join with foreign atoms is in the lowest form that was found with the conductors' faces free to rearrange, and not as a process would leave it. Leads of one conductor are aligned or twinned, so their clean join has no ordinary grain boundary and little or no resistance, whereas two conductors' has its own. The repeat is too small for wide islands. Semilocal functionals can make an oxide or a halide conduct too well."}, "layers_in_r²SCAN": {"lower NiSi": {"crystal": "MnP type", "axes_of_its_indices_A": [5.1, 3.3, 5.6], "surface_cells": 2, "principal_strains_in_the_plane_percent": [0.0, 0.0], "strain_along_the_normal_percent": 0.0}, "N": {"atoms": {"N": 2}, "atoms_per_nm2": 3.5, "range_of_their_heights_A": 0.74}, "upper NiSi": {"crystal": "MnP type", "axes_of_its_indices_A": [5.1, 3.3, 5.6], "surface_cells": 2, "principal_strains_in_the_plane_percent": [0.0, 0.0], "strain_along_the_normal_percent": 0.0, "least_angle_between_its_closest_rows_and_those_of_the_crystal_below_deg": 0}, "the_conductor's_atoms_at_the_join_beyond_two_perfect_faces": 0}, "resistance": {"by_method": {"r²SCAN": {"specific_resistance_fOhm_m2": 1.31, "conductance_per_fOhm_m2": 0.3226, "perfect_crystal's_ballistic_conductance_per_fOhm_m2": 0.557, "percent_of_channels_reflected": 42.1, "change_in_the_resistance_on_every_other_k_point_percent": 1.4}, "PBEsol": {"specific_resistance_fOhm_m2": 1.28, "conductance_per_fOhm_m2": 0.3297, "perfect_crystal's_ballistic_conductance_per_fOhm_m2": 0.569, "percent_of_channels_reflected": 42.1, "change_in_the_resistance_on_every_other_k_point_percent": -0.3}, "LAK": {"specific_resistance_fOhm_m2": 1.33, "conductance_per_fOhm_m2": 0.3193, "perfect_crystal's_ballistic_conductance_per_fOhm_m2": 0.554, "percent_of_channels_reflected": 42.4, "change_in_the_resistance_on_every_other_k_point_percent": 1.1}}, "range_across_methods_as_percent_of_their_mean": 3.8, "what_it_adds_to_a_via_of_10_by_10_nm_in_r²SCAN_ohm": 13.1}, "adhesion": {"the weakest cut": {"work_of_separation_J_m2": {"r²SCAN": 2.7, "PBEsol": 2.97, "RPBE": 2.08}, "N_atoms_on_each_half": {"lower": 0, "upper": 2}, "outer_layers_of_each_relaxed_half_ending_at_its_face": {"lower": "4 Ni + 4 Si / 4 Ni + 4 Si / 4 Ni + 4 Si", "upper": "4 Ni + 4 Si / 4 Ni + 4 Si / 4 Ni + 4 Si + 2 N (over 0.7 Å)"}, "work_functions_of_the_parted_faces_in_r²SCAN_eV": {"lower half": 4.85, "upper half": 4.72}}}, "other_low_forms": [{"r²SCAN_energy_over_the_given_form_J_m2": 0.003, "the_conductor's_atoms_at_the_join_beyond_two_perfect_faces": -2, "r²SCAN_specific_resistance_fOhm_m2": 1.52}, {"r²SCAN_energy_over_the_given_form_J_m2": 0.017, "the_conductor's_atoms_at_the_join_beyond_two_perfect_faces": -2, "r²SCAN_specific_resistance_fOhm_m2": 1.42}], "with_copper_for_comparison": {"Cu(111) | about 3 N atoms per nm² | Cu(111)": {"specific_resistance_fOhm_m2": {"r²SCAN": 0.542, "PBEsol": 0.532, "LAK": 0.56}, "work_of_separation_J_m2": {"r²SCAN": 2.88, "PBEsol": 3.02, "RPBE": 1.98}}}, "bonds_and_charges_in_r²SCAN": {"N": {"its_atoms": {"N": {"atoms": 2, "mean_bader_charge_e": -2.21}}, "their_neighbours": {"N-N": {"shortest_A": 2.56}, "N-Si": {"shortest_A": 1.76, "within_2.18_A": {"for_each_atom": 3.0, "mean_A": 1.79}}, "N-Ni": {"shortest_A": 1.87, "within_2.41_A": {"for_each_atom": 1.0, "mean_A": 1.93}}}, "the_leads'_atoms_within_its_range_of_heights": {"Ni": {"atoms": 3, "mean_bader_charge_e": -0.35}, "Si": {"atoms": 4, "mean_bader_charge_e": 0.85}}, "the_leads'_atoms_that_it_touches_beyond_that_range": {"Si": {"atoms": 3, "mean_bader_charge_e": 1.31}, "Ni": {"atoms": 1, "mean_bader_charge_e": -0.4}}}, "the leads' deeper relaxed planes": {"lower NiSi": {"Si": {"atoms": 12, "mean_bader_charge_e": 0.53}, "Ni": {"atoms": 12, "mean_bader_charge_e": -0.54}}, "upper NiSi": {"Ni": {"atoms": 12, "mean_bader_charge_e": -0.54}, "Si": {"atoms": 11, "mean_bader_charge_e": 0.55}}}, "net_bader_charge_e_per_nm2": {"N": -7.8}}, "notes": ["From the bottom up, the repeat's layers of atoms around the N are 4 Ni + 4 Si / 4 Ni + 4 Si / 1 N / 4 Ni + 4 Si + 1 N / 4 Ni + 4 Si / 4 Ni + 4 Si, with 1.7, 1.1, 0.7, 1.7 and 1.7 Å between their mean heights. The plane there that the fewest bonds between the leads' atoms cross has 69% as many as in the lower crystal, counting a bond as fading from 2.33 to 2.6 Å.", "On parting, 1 Ni of the leads moved by over 1 Å (up to 1.1), and the work includes whatever that rebuilding gains."], "structure": {"about": "The relaxed slab. Its first 24 atoms and its next 24 are perfect crystal, which the lower and the upper lead continue.", "cell_A": [[7.5598, 0.0, 0.0], [0.6486, 7.5319, 0.0], [0.0, 0.0, 36.0]], "atoms_A": [["Si", 5.684, 3.922, 9.844], ["Si", 1.579, 0.156, 9.844], ["Si", 6.043, 0.783, 9.844], ["Si", 2.587, 4.549, 9.844], ["Ni", 2.607, 2.285, 9.844], ["Ni", 6.711, 6.051, 9.844], ["Ni", 4.482, 7.474, 9.844], ["Ni", 0.377, 3.708, 9.844], ["Si", 4.124, 1.502, 8.172], ["Si", 0.668, 5.268, 8.172], ["Si", 5.132, 5.896, 8.172], ["Si", 1.027, 2.13, 8.172], ["Ni", 6.333, 2.343, 8.172], ["Ni", 2.878, 6.109, 8.172], ["Ni", 0.0, 0.0, 8.172], ["Ni", 4.104, 3.766, 8.172], ["Si", 5.684, 3.922, 6.5], ["Si", 1.579, 0.156, 6.5], ["Si", 6.043, 0.783, 6.5], ["Si", 2.587, 4.549, 6.5], ["Ni", 2.607, 2.285, 6.5], ["Ni", 6.711, 6.051, 6.5], ["Ni", 4.482, 7.474, 6.5], ["Ni", 0.377, 3.708, 6.5], ["Ni", 4.273, 3.824, 25.085], ["Ni", 0.169, 0.058, 25.085], ["Ni", 3.047, 6.167, 25.085], ["Ni", 6.503, 2.401, 25.085], ["Si", 1.197, 2.188, 25.085], ["Si", 5.301, 5.954, 25.085], ["Si", 0.837, 5.326, 25.085], ["Si", 4.293, 1.56, 25.085], ["Ni", 0.547, 3.766, 26.757], ["Ni", 4.002, 0.0, 26.757], ["Ni", 6.88, 6.109, 26.757], ["Ni", 2.776, 2.343, 26.757], ["Si", 2.757, 4.607, 26.757], ["Si", 6.212, 0.841, 26.757], ["Si", 1.749, 0.214, 26.757], ["Si", 5.853, 3.98, 26.757], ["Ni", 4.273, 3.824, 28.429], ["Ni", 0.169, 0.058, 28.429], ["Ni", 3.047, 6.167, 28.429], ["Ni", 6.503, 2.401, 28.429], ["Si", 1.197, 2.188, 28.429], ["Si", 5.301, 5.954, 28.429], ["Si", 0.837, 5.326, 28.429], ["Si", 4.293, 1.56, 28.429], ["Si", 5.653, 3.904, 16.54], ["Si", 2.21, 7.358, 16.837], ["Si", 6.009, 0.835, 16.385], ["Si", 2.574, 4.533, 16.469], ["Ni", 2.688, 2.36, 16.572], ["Ni", 6.664, 6.009, 16.399], ["Ni", 3.825, -0.003, 16.566], ["Ni", 0.335, 3.62, 16.485], ["Si", 4.113, 1.513, 14.861], ["Si", 0.66, 5.23, 14.831], ["Si", 5.074, 5.918, 14.836], ["Si", 1.061, 2.079, 14.914], ["Ni", 6.347, 2.361, 14.789], ["Ni", 2.86, 6.102, 14.777], ["Ni", 0.712, 7.516, 14.952], ["Ni", 4.101, 3.787, 14.831], ["Si", 5.679, 3.943, 13.174], ["Si", 1.563, 0.165, 13.202], ["Si", 6.054, 0.774, 13.187], ["Si", 2.574, 4.53, 13.156], ["Ni", 2.605, 2.276, 13.196], ["Ni", 6.714, 6.056, 13.187], ["Ni", 4.48, 7.488, 13.165], ["Ni", 0.377, 3.687, 13.162], ["Si", 4.128, 1.508, 11.507], ["Si", 0.663, 5.272, 11.512], ["Si", 5.131, 5.9, 11.513], ["Si", 1.033, 2.116, 11.512], ["Ni", 6.334, 2.345, 11.514], ["Ni", 2.872, 6.115, 11.518], ["Ni", -0.004, 0.003, 11.515], ["Ni", 4.103, 3.767, 11.502], ["Ni", 4.238, 3.794, 18.33], ["Ni", 7.255, 7.514, 18.303], ["Ni", 3.352, 6.127, 18.807], ["Ni", 6.349, 2.463, 18.313], ["Si", 1.157, 2.387, 18.27], ["Si", 5.416, 5.981, 18.299], ["Si", 7.962, 5.252, 18.227], ["Si", 4.237, 1.5, 18.284], ["Ni", 0.527, 3.748, 20.01], ["Ni", 4.049, 0.052, 20.125], ["Ni", 6.842, 6.03, 20.174], ["Ni", 2.791, 2.324, 20.048], ["Si", 2.771, 4.506, 20.148], ["Si", 6.156, 0.896, 20.232], ["Si", 1.715, 0.269, 19.972], ["Si", 5.778, 3.936, 20.06], ["Ni", 4.258, 3.806, 21.814], ["Ni", 0.184, 0.06, 21.707], ["Ni", 3.015, 6.173, 21.676], ["Ni", 6.526, 2.441, 21.802], ["Si", 1.205, 2.174, 21.707], ["Si", 5.263, 5.913, 21.768], ["Si", 0.83, 5.307, 21.719], ["Si", 4.294, 1.572, 21.779], ["Ni", 0.559, 3.763, 23.415], ["Ni", 4.001, -0.005, 23.414], ["Ni", 6.889, 6.106, 23.412], ["Ni", 2.766, 2.342, 23.413], ["Si", 2.743, 4.631, 23.405], ["Si", 6.224, 0.835, 23.423], ["Si", 1.748, 0.2, 23.401], ["Si", 5.866, 3.995, 23.448], ["N", 0.937, 0.624, 18.35], ["N", 1.974, 5.742, 17.605]]}, "run_times": ["r²SCAN relaxation of a bulk crystal, in our DFT code (8 atoms): 35 s on 8 vCPUs (AMD EPYC).", "r²SCAN relaxation of the bulk crystals on their common plane lattice, in our DFT code (8 atoms): 31 s on 16 vCPUs (AMD EPYC).", "search for the stack's forms with the learned potentials PET-MAD-XS and PET-MAD, 4 runs (112 to 114 atoms): 1,499 to 2,148 s each on 16 vCPUs (AMD EPYC).", "r²SCAN relaxation of the stack, in our DFT code, 12 runs (110 to 116 atoms): 314 to 759 s each on 16 vCPUs (AMD EPYC 9755, Intel Xeon 6975P-C, Intel Xeon Platinum 8488C).", "r²SCAN single point of a strained bulk crystal, in our DFT code (8 atoms): 409 s on 16 vCPUs (Intel Xeon).", "r²SCAN single point, in our DFT code, 3 runs (112 to 114 atoms): 46 to 53 s each on one H100.", "search for the weakest cut with the learned potentials PET-MAD-XS and PET-MAD, 2 runs (114 atoms): 250 to 269 s each on 16 vCPUs (AMD EPYC).", "r²SCAN relaxation of one of the parted halves, in our DFT code, 12 runs (56 to 58 atoms): 62 to 169 s each on 16 vCPUs (AMD EPYC, AMD EPYC 9755, Intel Xeon, Intel Xeon 6975P-C).", "r²SCAN single point, in our DFT code, 2 runs (56 to 58 atoms): 420 to 529 s each on 16 vCPUs (AMD EPYC, Intel Xeon).", "PBEsol relaxation of a bulk crystal, in our DFT code (8 atoms): 32 s on 16 vCPUs (AMD EPYC).", "PBEsol single point, in our DFT code, 2 runs (56 to 58 atoms): 169 to 185 s each on 16 vCPUs (AMD EPYC).", "RPBE relaxation of a bulk crystal, in our DFT code (8 atoms): 27 s on 16 vCPUs (AMD EPYC).", "RPBE single point, in our DFT code, 2 runs (56 to 58 atoms): 339 to 561 s each on 16 vCPUs (Intel Xeon).", "PBEsol single point, in our DFT code (114 atoms): 432 s on 32 vCPUs (Intel Xeon).", "RPBE single point, in our DFT code (114 atoms): 248 s on 32 vCPUs (AMD EPYC).", "r²SCAN transmission in our DFT code, 3 runs (208 to 210 atoms): 87 to 120 s each on one H100.", "PBEsol transmission in our DFT code (210 atoms): 69 s on one H100.", "LAK transmission in our DFT code (210 atoms): 119 s on one H100."]}